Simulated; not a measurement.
{"step": "CH3CH(C)NC(CH3)NCH(CH)CH3* → CH3CH(C)NC(CH3)N* + CH3CHCH*", "face": "Co(0001)", "about": "Part of a network of reactions for the thermal atomic layer deposition of Co on itself. The slab was cut from the crystal at rev-vdW-DF2's lattice (a = 2.478, c = 4.003 Å), and is 6.0 Å thick, with its lowest 50% of atoms held. It's a magnet in rev-vdW-DF2, with up to 1.7 μB on an atom, and the learned potentials that proposed its structures take no spin. In rev-vdW-DF2's tests of this slab with Cl, CO and an adatom, a finer k-mesh than the energies' moved an energy of adsorption by up to 0.02 eV (1.2%), a wider cell (where the site was the same) by 0.01 eV (0.7%), and more held layers by 0.02 eV (0.9%), where the percentages are of those energies' mean size. r²SCAN+rVV10 makes the clean slab a stronger magnet than rev-vdW-DF2 does (1.80 μB an atom against 1.67), and can stand apart on it: counted from CH₄ and H₂, it puts a C atom 0.67 eV higher, against at most 0.13 on the pure metals without spin.", "method": "Plane-wave PAW DFT in our DFT code. rev-vdW-DF2 made the structures and vibrations, from starts that learned potentials proposed, and r²SCAN+rVV10, optB88-vdW and RPBE are single points on those structures. optB88-vdW is close kin to rev-vdW-DF2, so their agreement shows little, and RPBE has no dispersion, so it binds large fragments too weakly. A star marks what is adsorbed. Each fragment is alone in its cell on a clean face, where a film that grows is crowded and rough. Energies are electronic, with no zero-point energy unless they say so. The slab is Co100, with its lowest 50 atoms held, in a cell of 1.33 nm² by 22.5 Å, with a dipole correction. Its k-mesh is 2×2 shifted for structures and 2×2 shifted for energies, which are extrapolated from a Gaussian smearing of 0.2 eV. Each energy had a search for lower electronic states. rev-vdW-DF2's also tested for a magnet, and the other methods have spin only where it found one. Wavenumbers are with the slab held still, so by the reduced mass the stretch of a bond to one of its atoms is too low, by up to about half where that atom is much the lighter. Reactants and products are each at their lowest found, and apart, from runs that aren't among those timed here. Atoms count as bonded within 1.22 times the sum of their covalent radii plus 0.1 Å, and hollows of different stacking aren't told apart.", "search": "The learned potential PET-MAD began 18 scans and 40 guesses with the bonds half made, and refined the lowest, which it also tried at 24 other places. Another learned potential climbed from 32 copies of the lowest tops. DFT tried 4 of the lowest paths, and a lower one may exist. Moves between sites and conformers are taken to be faster than the step. One calculator jumped between all these structures, which is the likely cause of any warning on its trajectory's energy.", "known_errors": ["Against 15 barriers of small molecules on Ru, Rh, Ir and NiAl, derived from measurements (three are those of functionals that match molecular beams, one of them RPBE), the mean absolute error was 0.41 eV (46% of the mean size) in rev-vdW-DF2, 0.50 (55%) in r²SCAN+rVV10, 0.35 (39%) in optB88-vdW and 0.16 (18%) in RPBE. On average rev-vdW-DF2 put the 7 from the gas 0.56 eV (77%) too low, the 5 splittings on the surface 0.29 eV (31%) too low and the 3 recombinations 0.28 eV (22%) too high. In rev-vdW-DF2, 29 differences between them of over 0.2 eV (0.87 on average) were 58% off, and 86% had the right sign. So rev-vdW-DF2 missed our pass mark (0.2 eV and 25%, with differences under 50% off and 85% right in sign). RPBE met it. Trends between faces are barely tested. No measured case had a halogen, a precursor or a large ligand, or was on Mo or a silicide.", "A random 162 steps were searched again on PET-MAD alone, about three times as hard and from another seed. In rev-vdW-DF2 its top was over 0.1 eV lower (about 14% of a typical barrier) in 24, and that much higher in 11. Only 10 of the lower ones were converged saddles that lead to the products, and those were at most 0.5 eV lower.", "As a test of the program alone, VASP made r²SCAN+rVV10 single points on the same structures for 1099 steps of smaller fragments without spin. Its barriers differed from our DFT code's by a mean 0.004 eV (0.6% of their mean size), and by at most 0.03."], "outcome": "The top is a saddle that was converged on DFT's forces, with a negative curvature along its mode. DFT relaxations from its two sides gave the structures before and after it. Those could stop at 0.05 eV/Å, so either may be a shelf and no true minimum.", "top_above_the_reactants_eV": {"rev-vdW-DF2": 0.88, "r²SCAN+rVV10": 0.69, "optB88-vdW": 0.94, "RPBE": 1.17, "range": "0.48 eV, 52% of their mean size (0.25 eV without RPBE)"}, "reaction_energy_eV": {"rev-vdW-DF2": -0.44, "r²SCAN+rVV10": -0.32, "optB88-vdW": -0.44, "RPBE": -0.67, "range": "0.35 eV, 75% of their mean size (0.12 eV without RPBE)", "signs": "agree"}, "rates": {"about": "By transition-state theory, at kT/h over the highest in free energy of the top and the two sides, with no tunnelling, diffusion or count of equivalent paths. Where two fragments meet, a constant is per site, and is to be multiplied by both coverages. The adsorbate's atoms vibrate harmonically on a rigid slab, with imaginary modes and those under 50 cm⁻¹ raised to that, which understates the entropy of what is loosely bound.", "°C": [200, 300, 400], "forward": {"rev-vdW-DF2_zero_point_change_to_the_top_eV": -0.13, "rev-vdW-DF2_prefactor_over_the_top_at_300_°C_per_s": "7.5e+12", "log10_rate_constant_per_s": {"rev-vdW-DF2": [4.8, 6.3, 7.3], "r²SCAN+rVV10": [6.8, 7.9, 8.8], "optB88-vdW": [4.1, 5.7, 6.9], "RPBE": [1.8, 3.8, 5.2], "range": [5.0, 4.1, 3.6], "range_without_RPBE": [2.7, 2.2, 1.9]}}, "backward": {"rev-vdW-DF2_zero_point_change_to_the_top_eV": -0.04, "rev-vdW-DF2_prefactor_over_the_top_at_300_°C_per_s": "1.4e+12", "log10_rate_constant_per_s": {"rev-vdW-DF2": [-1.5, 0.9, 2.6], "r²SCAN+rVV10": [1.8, 3.6, 4.9], "optB88-vdW": [-2.2, 0.3, 2.1], "RPBE": [-7.0, -3.7, -1.3], "range": [8.8, 7.3, 6.2], "range_without_RPBE": [4.0, 3.3, 2.8]}}}, "in_rev-vdW-DF2": {"apart": {"CH3CH(C)NC(CH3)NCH(CH)CH3*": "C to 3 Co (×2); N to 1 Co (×2)", "CH3CHCH*": "C to 3 Co; H to 1 Co; C to 1 Co", "CH3CH(C)NC(CH3)N*": "C to 3 Co; N to 3 Co"}, "along_the_path": {"before": {"eV_against_the_top_on_the_structures_mesh": -0.86, "parting_N14–C15_Å": 1.5, "bonded": "C to 3 Co (×2); N to 1 Co; N to 2 Co"}, "top": {"eV_against_the_top_on_the_structures_mesh": 0.0, "parting_N14–C15_Å": 2.08, "bonded": "C to 3 Co (×2); N to 1 Co; C to 1 Co; N to 3 Co; H to 1 Co"}, "after": {"eV_against_the_top_on_the_structures_mesh": -0.48, "parting_N14–C15_Å": 2.78, "bonded": "C to 3 Co (×2); N to 2 Co; C to 1 Co (×2); N to 3 Co; H to 1 Co"}}, "at_the_top": {"bonds_to_the_slab_Å": {"C1–Co(s)": [1.85, 1.86, 1.89], "N8–Co(s)": [1.97], "C9–Co(s)": [2.12], "N14–Co(s)": [1.91, 2.0, 2.07], "C17–Co(s)": [1.92, 1.98, 2.03], "H18–Co(s)": [1.78]}, "own_bonds_Å": {"C1–C2": 1.53, "C2–C4": 1.53, "C2–N8": 1.51, "N8–C9": 1.37, "C9–C10": 1.5, "C9–N14": 1.38, "C15–C17": 1.44, "C17–H18": 1.17, "C15–C19": 1.5}, "bader_charge_e": -1.61, "bader_charges_e": {"C1": -0.56, "C2": 0.31, "C4": 0.03, "N8": -1.01, "C9": 0.76, "C10": 0.03, "N14": -1.03, "C15": 0.06, "C17": -0.48, "C19": 0.04}, "work_function_eV": {"clean": 5.22, "with_it": 4.0}, "d_band_centre_of_the_bonded_atoms_when_clean_eV": -1.39, "moment_of_the_cell_μB": {"clean": 165.6, "with_it": 162.0}, "largest_move_of_a_slab_atom_Å": 0.19, "wavenumbers_cm-1": "334i 92 100 122 123 150 169 188 214 221 223 229 280 305 347 364 413 436 471 490 498 505 541 581 610 624 786 846 886 909 913 965 993 997 1011 1030 1045 1063 1153 1200 1201 1223 1261 1296 1305 1341 1342 1352 1411 1414 1418 1421 1429 1433 2295 2916 2925 2931 2933 2978 2991 3005 3008 3018 3022 3045", "structure_Å": "C1 0.00 0.00 1.16; C2 -0.96 0.05 2.35; H3 -0.98 -0.93 2.85; C4 -0.62 1.13 3.38; H5 0.38 0.94 3.80; H6 -0.62 2.12 2.90; H7 -1.35 1.13 4.20; N8 -2.30 0.35 1.72; C9 -3.45 -0.30 2.06; C10 -3.52 -1.30 3.19; H11 -3.51 -0.78 4.17; H12 -2.67 -1.99 3.16; H13 -4.43 -1.90 3.11; N14 -4.59 0.12 1.40; C15 -6.38 0.02 2.46; H16 -6.34 -0.93 3.02; C17 -7.36 0.07 1.40; H18 -8.31 -0.49 1.77; C19 -6.07 1.24 3.28; H20 -5.94 2.12 2.63; H21 -6.93 1.43 3.94; H22 -5.17 1.10 3.90; Co(s) -1.10 -0.85 -0.08; Co(s) 1.38 -0.77 0.14; Co(s) 0.21 1.43 0.01; Co(s) -2.27 1.43 0.07; Co(s) -3.52 -0.85 0.01; Co(s) -4.75 1.43 0.03; Co(s) -5.99 -0.80 0.19; Co(s) -8.50 -0.80 0.04; Co(s) -7.29 1.42 0.04"}}, "notes": ["Whatever has over nine atoms other than H is in a wider cell than the rest. Each energy is taken against its own cell's clean slab."], "doubts": ["Some of these results are doubtful; see the notes after them."], "notes_on_the_results": {"doubts": ["CH3CH(C)NC(CH3)NCH(CH)CH3* changes the cell's moment by -3.9 μB in rev-vdW-DF2, but by +0.6 in r²SCAN+rVV10, so their magnetic states may differ.", "The top changes the cell's moment by -3.6 μB in rev-vdW-DF2, but by +0.3 in r²SCAN+rVV10, so their magnetic states may differ."]}, "run_times": ["a search for a fragment's poses with the learned potential PET-MAD (122 atoms): 1,430 s on 16 vCPUs (AMD EPYC).", "a search for a step's saddles with the learned potential PET-MAD (122 atoms): 1,504 s on 16 vCPUs (AMD EPYC).", "rev-vdW-DF2 search for a saddle and its ends in our DFT code, with the learned potential PET-MAD choosing the steps, 2 runs (122 atoms): 3,076 to 4,621 s each on 16 vCPUs (AMD EPYC, Intel Xeon).", "rev-vdW-DF2 relaxation of a slab in our DFT code (100 atoms): 225 s on 16 vCPUs (AMD EPYC).", "rev-vdW-DF2 single point on a slab in our DFT code, with a search for lower electronic states, 3 runs (100 to 122 atoms): 259 to 638 s each on 16 vCPUs (AMD EPYC, Intel Xeon).", "r²SCAN+rVV10 single point on a slab in our DFT code, with a search for lower electronic states, 2 runs (100 to 122 atoms): 455 to 2,038 s each on 16 vCPUs (AMD EPYC, Intel Xeon).", "optB88-vdW single point on a slab in our DFT code, with a search for lower electronic states, 2 runs (100 to 122 atoms): 285 to 386 s each on 16 vCPUs (AMD EPYC).", "RPBE single point on a slab in our DFT code, with a search for lower electronic states, 2 runs (100 to 122 atoms): 270 to 281 s each on 16 vCPUs (AMD EPYC).", "searches for saddles and their ends with a learned potential, and not DFT (122 atoms): 11 s on one shared H100.", "rev-vdW-DF2 force constants of an adsorbate by finite differences in our DFT code, 4 runs (122 atoms): 2,208 to 3,162 s each on 16 vCPUs (AMD EPYC, Intel Xeon)."]}